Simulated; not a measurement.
{"formula": "Rh5IrZn4", "space_group": "P4/mmm", "property": "optical response and colour of a metal", "method": {"name": "r²SCAN", "program": "dft", "known_error": "In our tests on 21 metals, its reflectance near 633 nm missed the measured one by 4 percentage points in the median, but by 19 to 28 in copper, TiN and AuAl₂, and in an earlier test by 38 in VN."}, "notes": ["The spectrum is that of independent particles, without local fields or spin–orbit coupling. The free electrons' damping isn't calculated, but taken as 0.1 eV. The transitions between bands are smeared by 0.1 eV, and their lifetimes, which would smooth peaks and dips, are left out.", "A reflectance is a flat surface's at normal incidence, and the colour is that of its mirror reflection in daylight. They and ε are means over polarisations. The film is free-standing and has that mean ε, and the sunlight is AM1.5G. The sphere is far smaller than the wavelength, and a value for a range is a mean over photon energy.", "The lowest plasmon is taken as the first energy at which ε₁ rises through zero with an ε₂ under 2, or under 5 if that zero is sharp. The strongest peak of energy loss can lie far higher. Over 8 eV ε₁ often grazes zero, so the plasmon can be many eV wide, and another zero could have counted. Its energy hasn't been tested against measurement."], "values": {"unscreened_plasma_energy_of_free_electrons_eV": 5.07, "least_unscreened_plasma_energy_over_polarisations_eV": 3.18, "polarisation_of_plasmon_and_onset": "across c", "lowest_plasmon_eV": 19.36, "interband_onset_eV": null, "reflectance_percent": {"450 nm": 59, "550 nm": 61, "633 nm": 65, "650 nm": 66}, "permittivity_at_633_nm": {"ε1": -9.8, "ε2": 21}, "interband_ε2": {"0.5 eV": 128, "0.75 eV": 90, "1 eV": 53, "1.25 eV": 34, "1.5 eV": 29, "2 eV": 20, "3 eV": 14, "5 eV": 5.4}, "plasmonic_quality_−ε1/ε2_at_633_nm": 0.47, "colour_CIELAB": {"L*": 83, "a*": 1, "b*": 2, "C*": 3}, "sunlight_absorbed_by_an_opaque_piece_percent": 30, "daylight_through_a_10_nm_film_percent": 22, "width_of_hyperbolic_range_eV": 0.0, "absorption_of_a_small_sphere_in_water_um2_per_um3": {"400 to 700 nm": 15, "700 to 1350 nm": 3.5}, "mean_interband_ε2_from_800_to_2500_nm": 61}, "structure": {"cell": {"a": 2.889, "c": 16.083}, "sites": [["Rh", "1a", 0, 0, 0], ["Rh", "2g", 0, 0, 0.1931], ["Rh", "2g", 0, 0, 0.3909], ["Ir", "1d", 0.5, 0.5, 0.5], ["Zn", "2h", 0.5, 0.5, 0.0966], ["Zn", "2h", 0.5, 0.5, 0.2895]], "relaxed_in": "r²SCAN", "starting_structure": "a calculated one from the Alexandria database"}, "ground_state": {"method": "r²SCAN", "program": "dft", "energy_above_hull_meV_per_atom": 53, "magnetic_order": "none"}, "notes_on_the_results": {"notes": ["The free electrons' plasma energy is 5.07 eV (5.8 across c and 3.2 along c). The plasmon is given for light polarised across c, where the crystal conducts best. That polarisation's ε₁ first rises through zero at 5.47 eV, but with an ε₂ of 4.5 that is too damped to count as a plasmon. With such a loss a zero counts only if its width is under a fifth of its energy, and this one's width is 2.40 eV. The lowest zero that is sharp, or has little loss, is the plasmon at 19.36 eV.", "For light polarised across c, the ε₂ of the transitions between bands is already over 1 at 0.3 eV, the lowest energy that is looked at, so no onset is given. A clear window, in which it stays under 1 just above the plasmon, is looked for only where the plasmon lies under 5 eV.", "The absorption of a small sphere of it in water has no strong, clear peak between 0.5 and 5 eV, but rises to 84 μm² per μm³ by 5 eV. The sphere's plasmon needs ε₁ near −3.5 and a small ε₂.", "From 5.48 eV to 6.22 eV, ε₁ is negative for one polarisation and positive for another, and that is the widest of several such stretches. But to count as hyperbolic it has to be larger in size than ε₂ in both, and no such range is 0.05 eV wide. Within that stretch it comes nearest at 5.70 eV, where ε is 0.93 + 5.0i across c and −1.0 + 5.4i along c."]}, "run_times": {"this_property": ["r²SCAN single point with independent-particle optics (10 atoms, 484 k-points, 242-point k-mesh for the optics, 150 bands, k·p interpolation between the k-points): 2.2 min on 4 vCPUs (AMD EPYC)."]}}